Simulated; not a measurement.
{"series": "A film of polar (Pca2₁) HfO₂ (001), 8 cation planes thick, at the polar bulk's lattice, between two like electrodes, with 1 O removed for each outermost cation at the top face", "what_changes": "both electrodes", "about": "These values are gathered from the members' own records, and the series may have further members that aren't given here. A pair of members is compared in the methods that have both. The methods disagree on it if two put it in opposite orders, each by more than any stated margin, and it's otherwise too close to tell if one is within that margin. Signs are counted likewise. A percentage is null where the mean size is within the margin. Agreement between methods doesn't show that they're right.", "quantities": [{"quantity": "the electron barrier at the top electrode, with the polarisation pointing towards it, with HSE06's band edges, in eV", "methods_and_checks": ["Each is a shorted, periodic stack at 0 K, relaxed in r²SCAN+rVV10 in VASP from one domain, with interfaces that the learned potential PET-MAD proposed. The other methods are single points on that structure. The electrodes are strained onto the film, by amounts and in cells that can differ between members. An alloy is one ordered arrangement. A stack with an electrode of pure Fe, Co or Ni has collinear spin, and any other has no spin, even if it's magnetic. A barrier is the distance from the Fermi level to the film's band edge, extrapolated to its outermost cations along the straight line of the electrostatic potential at its middle's atoms, whose slope is the field. In a polar (001) fluorite that line is fitted with a tail from each face, which falls to 31% a plane, so its field is the one that the middle would have without the faces' distortions. The values with HSE06's edges are r²SCAN+rVV10's, moved by HSE06's shift of the edge in the film's bulk, so for one bulk their changes are r²SCAN+rVV10's own. These ideal interfaces miss our marks against measured ones, which are rough, oxidised and full of defects. Our 52 barriers with HSE06's edges are a mean of 0.6 eV (28%) off, counting three that we couldn't calculate as wholly wrong, and their changes between electrodes 0.47 eV (94%), with 71% of signs right. In GaN the Fermi level always came out too near the valence band, by up to 1.2 eV. In our own tests, HSE06 in the whole stack differed from its edges alone by a mean of 0.15 eV, and by up to 0.7 (25%). An electrode twice as thick moved two stacks' barriers by up to 0.07 eV (3%), and Quantum ESPRESSO matched VASP's PBEsol barriers to a mean of 0.01 eV (under 1%). Faces of nearly the same energy can have very different barriers, and the search can miss a lower one. Between HfO₂, Hf₀.₅Zr₀.₅O₂ and ZrO₂ on one electrode, beyond the usual shift between those films, 30% of the barriers differed by over 0.25 eV (14% of their mean), and the worst by 2.5 eV, which can reverse the change on switching. So such a difference may come from the face that was found, and not from the film or electrode."], "members": [{"member": "Mo(110)", "note": "Its cell has 79 Å², with an electrode strained by up to 2%. The film is reconstructed at the face that the polarisation points towards, which can move a barrier by several tenths of an eV. It has doubts on the k-mesh.", "HSE06's edges on r²SCAN+rVV10's line-up": 1.05}, {"member": "Ti-ended TiN(111)", "note": "Its cell has 79 Å², with an electrode strained by up to 1%. The film is reconstructed at the face that the polarisation points towards, which can move a barrier by several tenths of an eV. It has doubts on spin and a barrier that electrons in the film probably pin.", "HSE06's edges on r²SCAN+rVV10's line-up": 0.73}, {"member": "W(110)", "note": "Its cell has 79 Å², with an electrode strained by up to 2%. The film is reconstructed at the face that the polarisation points towards, which can move a barrier by several tenths of an eV.", "HSE06's edges on r²SCAN+rVV10's line-up": 1.11}]}, {"quantity": "the electron barrier at the top electrode, with the polarisation pointing towards it, in eV", "methods_and_checks": ["Each is a shorted, periodic stack at 0 K, relaxed in r²SCAN+rVV10 in VASP from one domain, with interfaces that the learned potential PET-MAD proposed. The other methods are single points on that structure. The electrodes are strained onto the film, by amounts and in cells that can differ between members. An alloy is one ordered arrangement. A stack with an electrode of pure Fe, Co or Ni has collinear spin, and any other has no spin, even if it's magnetic. A barrier is the distance from the Fermi level to the film's band edge, extrapolated to its outermost cations along the straight line of the electrostatic potential at its middle's atoms, whose slope is the field. In a polar (001) fluorite that line is fitted with a tail from each face, which falls to 31% a plane, so its field is the one that the middle would have without the faces' distortions. These ideal interfaces miss our marks against measured ones, which are rough, oxidised and full of defects. Our 52 barriers with HSE06's edges are a mean of 0.6 eV (28%) off, counting three that we couldn't calculate as wholly wrong, and their changes between electrodes 0.47 eV (94%), with 71% of signs right. In GaN the Fermi level always came out too near the valence band, by up to 1.2 eV. In our own tests, HSE06 in the whole stack differed from its edges alone by a mean of 0.15 eV, and by up to 0.7 (25%). An electrode twice as thick moved two stacks' barriers by up to 0.07 eV (3%), and Quantum ESPRESSO matched VASP's PBEsol barriers to a mean of 0.01 eV (under 1%). Faces of nearly the same energy can have very different barriers, and the search can miss a lower one. Between HfO₂, Hf₀.₅Zr₀.₅O₂ and ZrO₂ on one electrode, beyond the usual shift between those films, 30% of the barriers differed by over 0.25 eV (14% of their mean), and the worst by 2.5 eV, which can reverse the change on switching. So such a difference may come from the face that was found, and not from the film or electrode."], "members": [{"member": "Mo(110)", "note": "Its cell has 79 Å², with an electrode strained by up to 2%. The film is reconstructed at the face that the polarisation points towards, which can move a barrier by several tenths of an eV. It has doubts on the k-mesh.", "r²SCAN+rVV10": 0.62, "PBEsol": 0.53, "LDA": 0.49, "RPBE": 0.59, "TASK": 0.85}, {"member": "Ti-ended TiN(111)", "note": "Its cell has 79 Å², with an electrode strained by up to 1%. The film is reconstructed at the face that the polarisation points towards, which can move a barrier by several tenths of an eV. It has doubts on spin and a barrier that electrons in the film probably pin.", "r²SCAN+rVV10": 0.31, "PBEsol": 0.32, "LDA": 0.31, "RPBE": 0.32, "TASK": 0.38}, {"member": "W(110)", "note": "Its cell has 79 Å², with an electrode strained by up to 2%. The film is reconstructed at the face that the polarisation points towards, which can move a barrier by several tenths of an eV.", "r²SCAN+rVV10": 0.69, "PBEsol": 0.59, "LDA": 0.53, "RPBE": 0.66, "TASK": 0.94}], "agreement": {"margin": 0.05, "all methods": {"on_each_member's_sign": {"agree": 3, "disagree": 0}, "on_each_pair's_order": {"agree": 2, "disagree": 0, "too_close_to_tell": 1}}, "PBEsol against r²SCAN+rVV10": {"on_each_member's_sign": {"agree": 3, "disagree": 0}, "on_each_pair's_order": {"agree": 3, "disagree": 0}, "mean_difference": -0.06, "mean_absolute_difference_as_percent_of_the_mean_size": 12.3, "mean_absolute_difference_in_changes_between_members_as_percent_of_their_mean_size": 28.9}, "LDA against r²SCAN+rVV10": {"on_each_member's_sign": {"agree": 3, "disagree": 0}, "on_each_pair's_order": {"agree": 2, "disagree": 0, "too_close_to_tell": 1}, "mean_difference": -0.0967, "mean_absolute_difference_as_percent_of_the_mean_size": 17.9, "mean_absolute_difference_in_changes_between_members_as_percent_of_their_mean_size": 42.1}, "RPBE against r²SCAN+rVV10": {"on_each_member's_sign": {"agree": 3, "disagree": 0}, "on_each_pair's_order": {"agree": 3, "disagree": 0}, "mean_difference": -0.0167, "mean_absolute_difference_as_percent_of_the_mean_size": 4.3, "mean_absolute_difference_in_changes_between_members_as_percent_of_their_mean_size": 10.5}, "TASK against r²SCAN+rVV10": {"on_each_member's_sign": {"agree": 3, "disagree": 0}, "on_each_pair's_order": {"agree": 3, "disagree": 0}, "mean_difference": 0.183, "mean_absolute_difference_as_percent_of_the_mean_size": 34.0, "mean_absolute_difference_in_changes_between_members_as_percent_of_their_mean_size": 47.4}}}, {"quantity": "the electron barrier at the top electrode, with the polarisation pointing away from it, with HSE06's band edges, in eV", "methods_and_checks": ["Each is a shorted, periodic stack at 0 K, relaxed in r²SCAN+rVV10 in VASP from one domain, with interfaces that the learned potential PET-MAD proposed. The other methods are single points on that structure. The electrodes are strained onto the film, by amounts and in cells that can differ between members. An alloy is one ordered arrangement. A stack with an electrode of pure Fe, Co or Ni has collinear spin, and any other has no spin, even if it's magnetic. A barrier is the distance from the Fermi level to the film's band edge, extrapolated to its outermost cations along the straight line of the electrostatic potential at its middle's atoms, whose slope is the field. In a polar (001) fluorite that line is fitted with a tail from each face, which falls to 31% a plane, so its field is the one that the middle would have without the faces' distortions. The values with HSE06's edges are r²SCAN+rVV10's, moved by HSE06's shift of the edge in the film's bulk, so for one bulk their changes are r²SCAN+rVV10's own. These ideal interfaces miss our marks against measured ones, which are rough, oxidised and full of defects. Our 52 barriers with HSE06's edges are a mean of 0.6 eV (28%) off, counting three that we couldn't calculate as wholly wrong, and their changes between electrodes 0.47 eV (94%), with 71% of signs right. In GaN the Fermi level always came out too near the valence band, by up to 1.2 eV. In our own tests, HSE06 in the whole stack differed from its edges alone by a mean of 0.15 eV, and by up to 0.7 (25%). An electrode twice as thick moved two stacks' barriers by up to 0.07 eV (3%), and Quantum ESPRESSO matched VASP's PBEsol barriers to a mean of 0.01 eV (under 1%). Faces of nearly the same energy can have very different barriers, and the search can miss a lower one. Between HfO₂, Hf₀.₅Zr₀.₅O₂ and ZrO₂ on one electrode, beyond the usual shift between those films, 30% of the barriers differed by over 0.25 eV (14% of their mean), and the worst by 2.5 eV, which can reverse the change on switching. So such a difference may come from the face that was found, and not from the film or electrode."], "members": [{"member": "Mo(110)", "note": "Its cell has 79 Å², with an electrode strained by up to 2%. The film is reconstructed at the face that the polarisation points towards, which can move a barrier by several tenths of an eV. It has doubts on the k-mesh.", "HSE06's edges on r²SCAN+rVV10's line-up": 2.08}, {"member": "Ti-ended TiN(111)", "note": "Its cell has 79 Å², with an electrode strained by up to 1%. The film is reconstructed at the face that the polarisation points towards, which can move a barrier by several tenths of an eV. It has doubts on spin and a barrier that electrons in the film probably pin.", "HSE06's edges on r²SCAN+rVV10's line-up": 1.79}, {"member": "W(110)", "note": "Its cell has 79 Å², with an electrode strained by up to 2%. The film is reconstructed at the face that the polarisation points towards, which can move a barrier by several tenths of an eV.", "HSE06's edges on r²SCAN+rVV10's line-up": 2.14}]}, {"quantity": "the electron barrier at the top electrode, with the polarisation pointing away from it, in eV", "methods_and_checks": ["Each is a shorted, periodic stack at 0 K, relaxed in r²SCAN+rVV10 in VASP from one domain, with interfaces that the learned potential PET-MAD proposed. The other methods are single points on that structure. The electrodes are strained onto the film, by amounts and in cells that can differ between members. An alloy is one ordered arrangement. A stack with an electrode of pure Fe, Co or Ni has collinear spin, and any other has no spin, even if it's magnetic. A barrier is the distance from the Fermi level to the film's band edge, extrapolated to its outermost cations along the straight line of the electrostatic potential at its middle's atoms, whose slope is the field. In a polar (001) fluorite that line is fitted with a tail from each face, which falls to 31% a plane, so its field is the one that the middle would have without the faces' distortions. These ideal interfaces miss our marks against measured ones, which are rough, oxidised and full of defects. Our 52 barriers with HSE06's edges are a mean of 0.6 eV (28%) off, counting three that we couldn't calculate as wholly wrong, and their changes between electrodes 0.47 eV (94%), with 71% of signs right. In GaN the Fermi level always came out too near the valence band, by up to 1.2 eV. In our own tests, HSE06 in the whole stack differed from its edges alone by a mean of 0.15 eV, and by up to 0.7 (25%). An electrode twice as thick moved two stacks' barriers by up to 0.07 eV (3%), and Quantum ESPRESSO matched VASP's PBEsol barriers to a mean of 0.01 eV (under 1%). Faces of nearly the same energy can have very different barriers, and the search can miss a lower one. Between HfO₂, Hf₀.₅Zr₀.₅O₂ and ZrO₂ on one electrode, beyond the usual shift between those films, 30% of the barriers differed by over 0.25 eV (14% of their mean), and the worst by 2.5 eV, which can reverse the change on switching. So such a difference may come from the face that was found, and not from the film or electrode."], "members": [{"member": "Mo(110)", "note": "Its cell has 79 Å², with an electrode strained by up to 2%. The film is reconstructed at the face that the polarisation points towards, which can move a barrier by several tenths of an eV. It has doubts on the k-mesh.", "r²SCAN+rVV10": 1.65, "PBEsol": 1.4, "LDA": 1.32, "RPBE": 1.52, "TASK": 2.09}, {"member": "Ti-ended TiN(111)", "note": "Its cell has 79 Å², with an electrode strained by up to 1%. The film is reconstructed at the face that the polarisation points towards, which can move a barrier by several tenths of an eV. It has doubts on spin and a barrier that electrons in the film probably pin.", "r²SCAN+rVV10": 1.37, "PBEsol": 1.12, "LDA": 1.05, "RPBE": 1.24, "TASK": 1.78}, {"member": "W(110)", "note": "Its cell has 79 Å², with an electrode strained by up to 2%. The film is reconstructed at the face that the polarisation points towards, which can move a barrier by several tenths of an eV.", "r²SCAN+rVV10": 1.72, "PBEsol": 1.45, "LDA": 1.37, "RPBE": 1.58, "TASK": 2.17}], "agreement": {"margin": 0.05, "all methods": {"on_each_member's_sign": {"agree": 3, "disagree": 0}, "on_each_pair's_order": {"agree": 2, "disagree": 0, "too_close_to_tell": 1}}, "PBEsol against r²SCAN+rVV10": {"on_each_member's_sign": {"agree": 3, "disagree": 0}, "on_each_pair's_order": {"agree": 2, "disagree": 0, "too_close_to_tell": 1}, "mean_difference": -0.257, "mean_absolute_difference_as_percent_of_the_mean_size": 16.2, "mean_absolute_difference_in_changes_between_members_as_percent_of_their_mean_size": 5.7}, "LDA against r²SCAN+rVV10": {"on_each_member's_sign": {"agree": 3, "disagree": 0}, "on_each_pair's_order": {"agree": 2, "disagree": 0, "too_close_to_tell": 1}, "mean_difference": -0.333, "mean_absolute_difference_as_percent_of_the_mean_size": 21.1, "mean_absolute_difference_in_changes_between_members_as_percent_of_their_mean_size": 8.6}, "RPBE against r²SCAN+rVV10": {"on_each_member's_sign": {"agree": 3, "disagree": 0}, "on_each_pair's_order": {"agree": 3, "disagree": 0}, "mean_difference": -0.133, "mean_absolute_difference_as_percent_of_the_mean_size": 8.4, "mean_absolute_difference_in_changes_between_members_as_percent_of_their_mean_size": 2.9}, "TASK against r²SCAN+rVV10": {"on_each_member's_sign": {"agree": 3, "disagree": 0}, "on_each_pair's_order": {"agree": 3, "disagree": 0}, "mean_difference": 0.433, "mean_absolute_difference_as_percent_of_the_mean_size": 27.4, "mean_absolute_difference_in_changes_between_members_as_percent_of_their_mean_size": 11.4}}}, {"quantity": "the upward polarisation in the film's middle, as a share of the bulk's at the same strain, after relaxing from the upward state", "methods_and_checks": ["Each is a shorted, periodic stack at 0 K, relaxed in r²SCAN+rVV10 in VASP from one domain, with interfaces that the learned potential PET-MAD proposed. The other methods are single points on that structure. The electrodes are strained onto the film, by amounts and in cells that can differ between members. An alloy is one ordered arrangement. A stack with an electrode of pure Fe, Co or Ni has collinear spin, and any other has no spin, even if it's magnetic. The barriers' changes on switching also miss our mark. Eight are a mean of 0.7 eV (130%) from measured ones, which is worse than guessing no change. SrRuO₃'s screening length on BaTiO₃ is 2.1 and 3.4 times two measured ones. An electrode twice as thick moved two stacks' changes by 0.05 eV (14 and 10%). Faces of nearly the same energy can have very different barriers, and the search can miss a lower one. Between HfO₂, Hf₀.₅Zr₀.₅O₂ and ZrO₂ on one electrode, beyond the usual shift between those films, 30% of the barriers differed by over 0.25 eV (14% of their mean), and the worst by 2.5 eV, which can reverse the change on switching. So such a difference may come from the face that was found, and not from the film or electrode."], "members": [{"member": "Mo(110)", "note": "Its cell has 79 Å², with an electrode strained by up to 2%. The film is reconstructed at the face that the polarisation points towards, which can move a barrier by several tenths of an eV. It has doubts on the k-mesh.", "r²SCAN+rVV10": 0.81}, {"member": "Ti-ended TiN(111)", "note": "Its cell has 79 Å², with an electrode strained by up to 1%. The film is reconstructed at the face that the polarisation points towards, which can move a barrier by several tenths of an eV. It has doubts on spin and a barrier that electrons in the film probably pin.", "r²SCAN+rVV10": 0.87}, {"member": "W(110)", "note": "Its cell has 79 Å², with an electrode strained by up to 2%. The film is reconstructed at the face that the polarisation points towards, which can move a barrier by several tenths of an eV.", "r²SCAN+rVV10": 0.84}]}, {"quantity": "the downward polarisation in the film's middle, as a share of the bulk's at the same strain, after relaxing from the downward state", "methods_and_checks": ["Each is a shorted, periodic stack at 0 K, relaxed in r²SCAN+rVV10 in VASP from one domain, with interfaces that the learned potential PET-MAD proposed. The other methods are single points on that structure. The electrodes are strained onto the film, by amounts and in cells that can differ between members. An alloy is one ordered arrangement. A stack with an electrode of pure Fe, Co or Ni has collinear spin, and any other has no spin, even if it's magnetic. The barriers' changes on switching also miss our mark. Eight are a mean of 0.7 eV (130%) from measured ones, which is worse than guessing no change. SrRuO₃'s screening length on BaTiO₃ is 2.1 and 3.4 times two measured ones. An electrode twice as thick moved two stacks' changes by 0.05 eV (14 and 10%). Faces of nearly the same energy can have very different barriers, and the search can miss a lower one. Between HfO₂, Hf₀.₅Zr₀.₅O₂ and ZrO₂ on one electrode, beyond the usual shift between those films, 30% of the barriers differed by over 0.25 eV (14% of their mean), and the worst by 2.5 eV, which can reverse the change on switching. So such a difference may come from the face that was found, and not from the film or electrode."], "members": [{"member": "Mo(110)", "note": "Its cell has 79 Å², with an electrode strained by up to 2%. The film is reconstructed at the face that the polarisation points towards, which can move a barrier by several tenths of an eV. It has doubts on the k-mesh.", "r²SCAN+rVV10": 1.1}, {"member": "Ti-ended TiN(111)", "note": "Its cell has 79 Å², with an electrode strained by up to 1%. The film is reconstructed at the face that the polarisation points towards, which can move a barrier by several tenths of an eV. It has doubts on spin and a barrier that electrons in the film probably pin.", "r²SCAN+rVV10": 0.97}, {"member": "W(110)", "note": "Its cell has 79 Å², with an electrode strained by up to 2%. The film is reconstructed at the face that the polarisation points towards, which can move a barrier by several tenths of an eV.", "r²SCAN+rVV10": 1.09}]}, {"quantity": "the top electrode's electron barrier with the polarisation pointing away from it, less that with it pointing towards it, in eV", "methods_and_checks": ["Each is a shorted, periodic stack at 0 K, relaxed in r²SCAN+rVV10 in VASP from one domain, with interfaces that the learned potential PET-MAD proposed. The other methods are single points on that structure. The electrodes are strained onto the film, by amounts and in cells that can differ between members. An alloy is one ordered arrangement. A stack with an electrode of pure Fe, Co or Ni has collinear spin, and any other has no spin, even if it's magnetic. A barrier is the distance from the Fermi level to the film's band edge, extrapolated to its outermost cations along the straight line of the electrostatic potential at its middle's atoms, whose slope is the field. In a polar (001) fluorite that line is fitted with a tail from each face, which falls to 31% a plane, so its field is the one that the middle would have without the faces' distortions. A cubic electrode on a perovskite starts from one registry in both polarities, and otherwise each polarity has its own lowest interfaces. A change in their bonding can outweigh the imperfect screening, and reverse the sign. The barriers' changes on switching also miss our mark. Eight are a mean of 0.7 eV (130%) from measured ones, which is worse than guessing no change. SrRuO₃'s screening length on BaTiO₃ is 2.1 and 3.4 times two measured ones. An electrode twice as thick moved two stacks' changes by 0.05 eV (14 and 10%). Faces of nearly the same energy can have very different barriers, and the search can miss a lower one. Between HfO₂, Hf₀.₅Zr₀.₅O₂ and ZrO₂ on one electrode, beyond the usual shift between those films, 30% of the barriers differed by over 0.25 eV (14% of their mean), and the worst by 2.5 eV, which can reverse the change on switching. So such a difference may come from the face that was found, and not from the film or electrode."], "members": [{"member": "Mo(110)", "note": "Its cell has 79 Å², with an electrode strained by up to 2%. The film is reconstructed at the face that the polarisation points towards, which can move a barrier by several tenths of an eV. It has doubts on the k-mesh.", "r²SCAN+rVV10": 1.03, "PBEsol": 0.87, "LDA": 0.83, "RPBE": 0.93, "TASK": 1.23}, {"member": "Ti-ended TiN(111)", "note": "Its cell has 79 Å², with an electrode strained by up to 1%. The film is reconstructed at the face that the polarisation points towards, which can move a barrier by several tenths of an eV. It has doubts on spin and a barrier that electrons in the film probably pin.", "r²SCAN+rVV10": 1.06, "PBEsol": 0.8, "LDA": 0.74, "RPBE": 0.92, "TASK": 1.4}, {"member": "W(110)", "note": "Its cell has 79 Å², with an electrode strained by up to 2%. The film is reconstructed at the face that the polarisation points towards, which can move a barrier by several tenths of an eV.", "r²SCAN+rVV10": 1.03, "PBEsol": 0.86, "LDA": 0.83, "RPBE": 0.92, "TASK": 1.23}], "agreement": {"margin": 0.05, "all methods": {"on_each_member's_sign": {"agree": 3, "disagree": 0}, "on_each_pair's_order": {"agree": 0, "disagree": 2, "too_close_to_tell": 1}}, "PBEsol against r²SCAN+rVV10": {"on_each_member's_sign": {"agree": 3, "disagree": 0}, "on_each_pair's_order": {"agree": 0, "disagree": 0, "too_close_to_tell": 3}, "mean_difference": -0.197, "mean_absolute_difference_as_percent_of_the_mean_size": 18.9, "mean_absolute_difference_in_changes_between_members_as_percent_of_their_mean_size": null}, "LDA against r²SCAN+rVV10": {"on_each_member's_sign": {"agree": 3, "disagree": 0}, "on_each_pair's_order": {"agree": 0, "disagree": 0, "too_close_to_tell": 3}, "mean_difference": -0.24, "mean_absolute_difference_as_percent_of_the_mean_size": 23.1, "mean_absolute_difference_in_changes_between_members_as_percent_of_their_mean_size": null}, "RPBE against r²SCAN+rVV10": {"on_each_member's_sign": {"agree": 3, "disagree": 0}, "on_each_pair's_order": {"agree": 0, "disagree": 0, "too_close_to_tell": 3}, "mean_difference": -0.117, "mean_absolute_difference_as_percent_of_the_mean_size": 11.2, "mean_absolute_difference_in_changes_between_members_as_percent_of_their_mean_size": null}, "TASK against r²SCAN+rVV10": {"on_each_member's_sign": {"agree": 3, "disagree": 0}, "on_each_pair's_order": {"agree": 0, "disagree": 0, "too_close_to_tell": 3}, "mean_difference": 0.247, "mean_absolute_difference_as_percent_of_the_mean_size": 23.7, "mean_absolute_difference_in_changes_between_members_as_percent_of_their_mean_size": null}}}, {"quantity": "the top electrode's effective screening length, in Å", "methods_and_checks": ["Each is a shorted, periodic stack at 0 K, relaxed in r²SCAN+rVV10 in VASP from one domain, with interfaces that the learned potential PET-MAD proposed. The other methods are single points on that structure. The electrodes are strained onto the film, by amounts and in cells that can differ between members. An alloy is one ordered arrangement. A stack with an electrode of pure Fe, Co or Ni has collinear spin, and any other has no spin, even if it's magnetic. A barrier is the distance from the Fermi level to the film's band edge, extrapolated to its outermost cations along the straight line of the electrostatic potential at its middle's atoms, whose slope is the field. In a polar (001) fluorite that line is fitted with a tail from each face, which falls to 31% a plane, so its field is the one that the middle would have without the faces' distortions. The effective screening length is ε₀ times the barrier's change on switching, over the displacement field's. A cubic electrode on a perovskite starts from one registry in both polarities, and otherwise each polarity has its own lowest interfaces. A change in their bonding can outweigh the imperfect screening, and reverse the sign. The barriers' changes on switching also miss our mark. Eight are a mean of 0.7 eV (130%) from measured ones, which is worse than guessing no change. SrRuO₃'s screening length on BaTiO₃ is 2.1 and 3.4 times two measured ones. An electrode twice as thick moved two stacks' changes by 0.05 eV (14 and 10%). Faces of nearly the same energy can have very different barriers, and the search can miss a lower one. Between HfO₂, Hf₀.₅Zr₀.₅O₂ and ZrO₂ on one electrode, beyond the usual shift between those films, 30% of the barriers differed by over 0.25 eV (14% of their mean), and the worst by 2.5 eV, which can reverse the change on switching. So such a difference may come from the face that was found, and not from the film or electrode."], "members": [{"member": "Mo(110)", "note": "Its cell has 79 Å², with an electrode strained by up to 2%. The film is reconstructed at the face that the polarisation points towards, which can move a barrier by several tenths of an eV. It has doubts on the k-mesh.", "r²SCAN+rVV10": 0.088}, {"member": "Ti-ended TiN(111)", "note": "Its cell has 79 Å², with an electrode strained by up to 1%. The film is reconstructed at the face that the polarisation points towards, which can move a barrier by several tenths of an eV. It has doubts on spin and a barrier that electrons in the film probably pin.", "r²SCAN+rVV10": 0.094}, {"member": "W(110)", "note": "Its cell has 79 Å², with an electrode strained by up to 2%. The film is reconstructed at the face that the polarisation points towards, which can move a barrier by several tenths of an eV.", "r²SCAN+rVV10": 0.087}]}, {"quantity": "the built-in voltage, as the top's electron barrier less the bottom's at no displacement field, in V", "methods_and_checks": ["Each is a shorted, periodic stack at 0 K, relaxed in r²SCAN+rVV10 in VASP from one domain, with interfaces that the learned potential PET-MAD proposed. The other methods are single points on that structure. The electrodes are strained onto the film, by amounts and in cells that can differ between members. An alloy is one ordered arrangement. A stack with an electrode of pure Fe, Co or Ni has collinear spin, and any other has no spin, even if it's magnetic. A barrier is the distance from the Fermi level to the film's band edge, extrapolated to its outermost cations along the straight line of the electrostatic potential at its middle's atoms, whose slope is the field. In a polar (001) fluorite that line is fitted with a tail from each face, which falls to 31% a plane, so its field is the one that the middle would have without the faces' distortions. The four built-in voltages that we checked against measurements were a mean of 1.3 V (about 190%) off, and two had the wrong sign. Faces of nearly the same energy can have very different barriers, and the search can miss a lower one. Between HfO₂, Hf₀.₅Zr₀.₅O₂ and ZrO₂ on one electrode, beyond the usual shift between those films, 30% of the barriers differed by over 0.25 eV (14% of their mean), and the worst by 2.5 eV, which can reverse the change on switching. So such a difference may come from the face that was found, and not from the film or electrode."], "members": [{"member": "Mo(110)", "note": "Its cell has 79 Å², with an electrode strained by up to 2%. The film is reconstructed at the face that the polarisation points towards, which can move a barrier by several tenths of an eV. It has doubts on the k-mesh.", "r²SCAN+rVV10": -0.94, "PBEsol": -0.84, "LDA": -0.81, "RPBE": -0.87, "TASK": -1.09}, {"member": "Ti-ended TiN(111)", "note": "Its cell has 79 Å², with an electrode strained by up to 1%. The film is reconstructed at the face that the polarisation points towards, which can move a barrier by several tenths of an eV. It has doubts on spin and a barrier that electrons in the film probably pin.", "r²SCAN+rVV10": -0.36, "PBEsol": -0.3, "LDA": -0.28, "RPBE": -0.34, "TASK": -0.5}, {"member": "W(110)", "note": "Its cell has 79 Å², with an electrode strained by up to 2%. The film is reconstructed at the face that the polarisation points towards, which can move a barrier by several tenths of an eV.", "r²SCAN+rVV10": -0.83, "PBEsol": -0.72, "LDA": -0.71, "RPBE": -0.76, "TASK": -0.96}], "agreement": {"margin": 0.05, "all methods": {"on_each_member's_sign": {"agree": 3, "disagree": 0}, "on_each_pair's_order": {"agree": 3, "disagree": 0}}, "PBEsol against r²SCAN+rVV10": {"on_each_member's_sign": {"agree": 3, "disagree": 0}, "on_each_pair's_order": {"agree": 3, "disagree": 0}, "mean_difference": 0.09, "mean_absolute_difference_as_percent_of_the_mean_size": 12.7, "mean_absolute_difference_in_changes_between_members_as_percent_of_their_mean_size": 8.6}, "LDA against r²SCAN+rVV10": {"on_each_member's_sign": {"agree": 3, "disagree": 0}, "on_each_pair's_order": {"agree": 3, "disagree": 0}, "mean_difference": 0.11, "mean_absolute_difference_as_percent_of_the_mean_size": 15.5, "mean_absolute_difference_in_changes_between_members_as_percent_of_their_mean_size": 8.6}, "RPBE against r²SCAN+rVV10": {"on_each_member's_sign": {"agree": 3, "disagree": 0}, "on_each_pair's_order": {"agree": 3, "disagree": 0}, "mean_difference": 0.0533, "mean_absolute_difference_as_percent_of_the_mean_size": 7.5, "mean_absolute_difference_in_changes_between_members_as_percent_of_their_mean_size": 8.6}, "TASK against r²SCAN+rVV10": {"on_each_member's_sign": {"agree": 3, "disagree": 0}, "on_each_pair's_order": {"agree": 3, "disagree": 0}, "mean_difference": -0.14, "mean_absolute_difference_as_percent_of_the_mean_size": 19.7, "mean_absolute_difference_in_changes_between_members_as_percent_of_their_mean_size": 3.4}}}, {"quantity": "the energy polarised upwards less downwards, in J/m²", "methods_and_checks": ["Each is a shorted, periodic stack at 0 K, relaxed in r²SCAN+rVV10 in VASP from one domain, with interfaces that the learned potential PET-MAD proposed. The other methods are single points on that structure. The electrodes are strained onto the film, by amounts and in cells that can differ between members. An alloy is one ordered arrangement. A stack with an electrode of pure Fe, Co or Ni has collinear spin, and any other has no spin, even if it's magnetic. These energies have no measured values to be checked against. Faces of nearly the same energy can have very different barriers, and the search can miss a lower one. Between HfO₂, Hf₀.₅Zr₀.₅O₂ and ZrO₂ on one electrode, beyond the usual shift between those films, 30% of the barriers differed by over 0.25 eV (14% of their mean), and the worst by 2.5 eV, which can reverse the change on switching. So such a difference may come from the face that was found, and not from the film or electrode."], "members": [{"member": "Mo(110)", "note": "Its cell has 79 Å², with an electrode strained by up to 2%. The film is reconstructed at the face that the polarisation points towards, which can move a barrier by several tenths of an eV. It has doubts on the k-mesh.", "r²SCAN+rVV10": 0.46, "PBEsol": 0.37, "LDA": 0.34, "RPBE": 0.43}, {"member": "Ti-ended TiN(111)", "note": "Its cell has 79 Å², with an electrode strained by up to 1%. The film is reconstructed at the face that the polarisation points towards, which can move a barrier by several tenths of an eV. It has doubts on spin and a barrier that electrons in the film probably pin.", "r²SCAN+rVV10": -0.11, "PBEsol": -0.11, "LDA": -0.18, "RPBE": 0.02}, {"member": "W(110)", "note": "Its cell has 79 Å², with an electrode strained by up to 2%. The film is reconstructed at the face that the polarisation points towards, which can move a barrier by several tenths of an eV.", "r²SCAN+rVV10": 0.59, "PBEsol": 0.49, "LDA": 0.47, "RPBE": 0.57}], "agreement": {"margin": 0.03, "all methods": {"on_each_member's_sign": {"agree": 2, "disagree": 0, "too_close_to_tell": 1}, "on_each_pair's_order": {"agree": 3, "disagree": 0}}, "PBEsol against r²SCAN+rVV10": {"on_each_member's_sign": {"agree": 3, "disagree": 0}, "on_each_pair's_order": {"agree": 3, "disagree": 0}, "mean_difference": -0.0633, "mean_absolute_difference_as_percent_of_the_mean_size": 16.4, "mean_absolute_difference_in_changes_between_members_as_percent_of_their_mean_size": 14.3}, "LDA against r²SCAN+rVV10": {"on_each_member's_sign": {"agree": 3, "disagree": 0}, "on_each_pair's_order": {"agree": 3, "disagree": 0}, "mean_difference": -0.103, "mean_absolute_difference_as_percent_of_the_mean_size": 26.7, "mean_absolute_difference_in_changes_between_members_as_percent_of_their_mean_size": 7.1}, "RPBE against r²SCAN+rVV10": {"on_each_member's_sign": {"agree": 2, "disagree": 0, "too_close_to_tell": 1}, "on_each_pair's_order": {"agree": 3, "disagree": 0}, "mean_difference": 0.0267, "mean_absolute_difference_as_percent_of_the_mean_size": 15.5, "mean_absolute_difference_in_changes_between_members_as_percent_of_their_mean_size": 22.9}}}, {"quantity": "the energy of the change, with the film polarised upwards, in eV for each atom or OH added, removed or replaced, against the gases' molecules", "methods_and_checks": ["Each is a shorted, periodic stack at 0 K, relaxed in r²SCAN+rVV10 in VASP from one domain, with interfaces that the learned potential PET-MAD proposed. The other methods are single points on that structure. The electrodes are strained onto the film, by amounts and in cells that can differ between members. An alloy is one ordered arrangement. A stack with an electrode of pure Fe, Co or Ni has collinear spin, and any other has no spin, even if it's magnetic. These energies have no measured values to be checked against. Faces of nearly the same energy can have very different barriers, and the search can miss a lower one. Between HfO₂, Hf₀.₅Zr₀.₅O₂ and ZrO₂ on one electrode, beyond the usual shift between those films, 30% of the barriers differed by over 0.25 eV (14% of their mean), and the worst by 2.5 eV, which can reverse the change on switching. So such a difference may come from the face that was found, and not from the film or electrode."], "members": [{"member": "Mo(110)", "note": "Its cell has 79 Å², with an electrode strained by up to 2%. The film is reconstructed at the face that the polarisation points towards, which can move a barrier by several tenths of an eV. It has doubts on the k-mesh.", "r²SCAN+rVV10": 4.93, "PBEsol": 4.58, "LDA": 5.03, "RPBE": 4.05}, {"member": "Ti-ended TiN(111)", "note": "Its cell has 79 Å², with an electrode strained by up to 1%. The film is reconstructed at the face that the polarisation points towards, which can move a barrier by several tenths of an eV. It has doubts on spin and a barrier that electrons in the film probably pin.", "r²SCAN+rVV10": 5.68, "PBEsol": 5.28, "LDA": 5.76, "RPBE": 4.78}, {"member": "W(110)", "note": "Its cell has 79 Å², with an electrode strained by up to 2%. The film is reconstructed at the face that the polarisation points towards, which can move a barrier by several tenths of an eV.", "r²SCAN+rVV10": 4.98, "PBEsol": 4.63, "LDA": 5.09, "RPBE": 4.08}], "agreement": {"margin": 0.05, "all methods": {"on_each_member's_sign": {"agree": 3, "disagree": 0}, "on_each_pair's_order": {"agree": 2, "disagree": 0, "too_close_to_tell": 1}}, "PBEsol against r²SCAN+rVV10": {"on_each_member's_sign": {"agree": 3, "disagree": 0}, "on_each_pair's_order": {"agree": 2, "disagree": 0, "too_close_to_tell": 1}, "mean_difference": -0.367, "mean_absolute_difference_as_percent_of_the_mean_size": 7.1, "mean_absolute_difference_in_changes_between_members_as_percent_of_their_mean_size": 6.7}, "LDA against r²SCAN+rVV10": {"on_each_member's_sign": {"agree": 3, "disagree": 0}, "on_each_pair's_order": {"agree": 2, "disagree": 0, "too_close_to_tell": 1}, "mean_difference": 0.0967, "mean_absolute_difference_as_percent_of_the_mean_size": 1.9, "mean_absolute_difference_in_changes_between_members_as_percent_of_their_mean_size": 4.0}, "RPBE against r²SCAN+rVV10": {"on_each_member's_sign": {"agree": 3, "disagree": 0}, "on_each_pair's_order": {"agree": 2, "disagree": 0, "too_close_to_tell": 1}, "mean_difference": -0.893, "mean_absolute_difference_as_percent_of_the_mean_size": 17.2, "mean_absolute_difference_in_changes_between_members_as_percent_of_their_mean_size": 2.7}}}, {"quantity": "the energy of the change, with the film polarised downwards, in eV for each atom or OH added, removed or replaced, against the gases' molecules", "methods_and_checks": ["Each is a shorted, periodic stack at 0 K, relaxed in r²SCAN+rVV10 in VASP from one domain, with interfaces that the learned potential PET-MAD proposed. The other methods are single points on that structure. The electrodes are strained onto the film, by amounts and in cells that can differ between members. An alloy is one ordered arrangement. A stack with an electrode of pure Fe, Co or Ni has collinear spin, and any other has no spin, even if it's magnetic. These energies have no measured values to be checked against. Faces of nearly the same energy can have very different barriers, and the search can miss a lower one. Between HfO₂, Hf₀.₅Zr₀.₅O₂ and ZrO₂ on one electrode, beyond the usual shift between those films, 30% of the barriers differed by over 0.25 eV (14% of their mean), and the worst by 2.5 eV, which can reverse the change on switching. So such a difference may come from the face that was found, and not from the film or electrode."], "members": [{"member": "Mo(110)", "note": "Its cell has 79 Å², with an electrode strained by up to 2%. The film is reconstructed at the face that the polarisation points towards, which can move a barrier by several tenths of an eV. It has doubts on the k-mesh.", "r²SCAN+rVV10": 4.56, "PBEsol": 4.27, "LDA": 4.75, "RPBE": 3.7}, {"member": "Ti-ended TiN(111)", "note": "Its cell has 79 Å², with an electrode strained by up to 1%. The film is reconstructed at the face that the polarisation points towards, which can move a barrier by several tenths of an eV. It has doubts on spin and a barrier that electrons in the film probably pin.", "r²SCAN+rVV10": 5.77, "PBEsol": 5.37, "LDA": 5.9, "RPBE": 4.76}, {"member": "W(110)", "note": "Its cell has 79 Å², with an electrode strained by up to 2%. The film is reconstructed at the face that the polarisation points towards, which can move a barrier by several tenths of an eV.", "r²SCAN+rVV10": 4.5, "PBEsol": 4.23, "LDA": 4.71, "RPBE": 3.62}], "agreement": {"margin": 0.05, "all methods": {"on_each_member's_sign": {"agree": 3, "disagree": 0}, "on_each_pair's_order": {"agree": 2, "disagree": 0, "too_close_to_tell": 1}}, "PBEsol against r²SCAN+rVV10": {"on_each_member's_sign": {"agree": 3, "disagree": 0}, "on_each_pair's_order": {"agree": 2, "disagree": 0, "too_close_to_tell": 1}, "mean_difference": -0.32, "mean_absolute_difference_as_percent_of_the_mean_size": 6.5, "mean_absolute_difference_in_changes_between_members_as_percent_of_their_mean_size": 10.2}, "LDA against r²SCAN+rVV10": {"on_each_member's_sign": {"agree": 3, "disagree": 0}, "on_each_pair's_order": {"agree": 2, "disagree": 0, "too_close_to_tell": 1}, "mean_difference": 0.177, "mean_absolute_difference_as_percent_of_the_mean_size": 3.6, "mean_absolute_difference_in_changes_between_members_as_percent_of_their_mean_size": 6.3}, "RPBE against r²SCAN+rVV10": {"on_each_member's_sign": {"agree": 3, "disagree": 0}, "on_each_pair's_order": {"agree": 3, "disagree": 0}, "mean_difference": -0.917, "mean_absolute_difference_as_percent_of_the_mean_size": 18.5, "mean_absolute_difference_in_changes_between_members_as_percent_of_their_mean_size": 11.8}}}]}